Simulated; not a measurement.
{"material": "amorphous SiO₂/largely crystalline HfO₂ with an oxide layer of 75% Zr and 25% Sn", "family": "dipole layers between amorphous silica and largely crystalline hafnia", "design": {"dopant": "Zr", "codopant": "Sn", "share": 25}, "added_cations_1e14_per_cm2": {"Sn": 1.81, "Zr": 5.44}, "method": "Learned potentials made this structure. NEP89 quenched the two films, and PET-MAD relaxed them, and then, with every mass set to 25 u, melted the middle of the stack at 5000 K, held it at 3200 K for 4.5 ps, cooled it to 1400 K in 9 ps and then to 100 K, and relaxed it. r²SCAN at 500 eV (PAW, Γ point, dipole correction) then relaxed it for up to 12 steps, towards 0.12 eV/Å. Atoms tagged 0 stayed where the potentials put them, and those tagged 2 moved as one body. The undoped stacks' and crystalline oxides' values were calculated beforehand in the DFT code, with the same PAW files. A threshold shift is the vacuum step of a blank, which is the same stack with a layer of HfO₂, less this stack's.", "check_against_measurements": "This method missed its check: for six elements, differences between mean shifts were 0.32 V off, where 0.25 was allowed and predicting no change gives 0.44. That supports a large change's direction, and not its size. The other quantities are unchecked. No measured shift was compared for Sn. No measured shift was compared for Zr.", "limits": "There is no silicon channel, gate metal or fixed charge, and the layer was put at the interface by hand. The potentials have no explicit long-range electrostatics. PET-MAD's energies favour large dipoles more than r²SCAN's do, so it probably exaggerates differences between layers. The slab's free faces can set its gap. The melt's height is fixed by an assumed volume for each oxide, which the added thickness mostly repeats.", "note": "This is one small glass. Its step scatters from glass to glass by 0.6 to 1.2 V, depending on the layer, so only the mean of many is a prediction. A state's shares are as the DFT code divides it among the atoms, and another division would give other shares.", "zero_of_the_shifts": "The blank only adds HfO₂ to HfO₂, which should shift nothing, yet its vacuum step lies 0.26 ± 0.05 V from that of the stack with no layer, for an unknown cause. So the zero of these shifts is unsure by about that much, and those from the blank were mostly more negative than the measured ones. This layer's mean shift is negative from the blank and positive from the stack with no layer, so the calculation doesn't show which way it moves a threshold.", "threshold_shift_of_all_cells_V": {"mean": -0.15, "standard_error": 0.069, "cells": 124, "mean_from_the_stack_with_no_layer": 0.107}, "r2SCAN": {"vacuum_step_hafnia_less_silica_eV": -1.343, "slab_gap_eV": 3.673, "highest_filled_state_shares": {"Si": 0.0, "O": 0.94, "Hf": 0.05, "Zr": 0.0, "Sn": 0.0}, "lowest_empty_state_shares": {"Si": 0.04, "O": 0.56, "Hf": 0.05, "Zr": 0.09, "Sn": 0.27}, "threshold_shift_V": -0.201, "largest_force_left_eV_per_angstrom": 0.723, "dopants": {"Sn": {"effective_coordination_number": 4.53, "oxygen_bond_angstrom": 2.013, "share_of_its_oxygens_on_Si": 0.5, "share_of_its_oxygens_on_Hf": 0.4}, "Zr": {"effective_coordination_number": 4.89, "oxygen_bond_angstrom": 2.05, "share_of_its_oxygens_on_Si": 0.15, "share_of_its_oxygens_on_Hf": 0.73}}, "Si_O_Si_bridges": 43, "oxygens_on_one_Si": 10, "O_O_bonds": 0}, "structure_from_the_learned_potentials": {"cell_angstrom": [10.5, 10.5, 29.0], "elements": "Si O Si Si Si O O O O Si O O Si O O O O O Si O O Si O O Si Si O Si O Si O O O O Si O O Si O Si O O O Si Si O Si Si Si O Si O O O Si O O O O O O O O Si O O O O O Si O O Hf O Hf O O O O O O Hf O O O Hf Hf O Hf O O Hf Hf Hf O O Hf O Hf O O Hf Hf Hf O Hf O O O Hf O O Hf Hf Hf O O O O O O Hf O O Hf O O O O O O O O O O Hf O O Hf Hf O O O O Zr O Zr O Zr O Zr O O O O O Zr O Sn O O O Zr O O O Sn O", "tags": "000010011100010000011100110110011101101110000110110000111001101111001000221212122212212122222111211121122122221122122121122111222221111112111111111111111111111111111111", "positions_angstrom": [[8.664, 9.329, 6.209], [10.185, 8.838, 6.148], [7.684, 6.596, 6.062], [7.259, 2.282, 8.488], [7.842, 8.993, 11.423], [2.057, 10.131, 6.13], [5.978, 1.662, 7.694], [5.336, 5.905, 13.266], [4.383, 0.503, 12.339], [2.811, 2.392, 9.074], [9.453, 3.037, 5.215], [3.985, 9.291, 7.605], [4.941, 5.082, 6.235], [8.913, 10.189, 11.342], [10.035, 4.465, 7.464], [1.264, 8.725, 8.194], [8.048, 9.364, 7.729], [1.68, 3.224, 8.261], [7.469, 8.053, 8.528], [4.268, 8.325, 12.349], [3.306, 7.561, 9.402], [1.282, 9.424, 12.41], [6.226, 5.941, 5.719], [8.746, 0.332, 5.598], [5.32, 4.401, 9.198], [5.938, 4.831, 12.156], [8.416, 2.32, 7.372], [8.788, 1.265, 10.93], [4.15, 3.281, 9.339], [5.539, 1.998, 6.148], [4.389, 0.881, 5.878], [2.138, 5.379, 11.949], [0.816, 7.061, 10.234], [7.677, 1.398, 9.767], [3.386, 0.126, 6.919], [2.314, 1.991, 10.576], [0.434, 4.661, 9.939], [2.026, 5.938, 6.082], [2.198, 9.208, 13.763], [4.892, 9.64, 11.676], [6.796, 3.747, 8.974], [6.88, 1.986, 5.226], [7.811, 8.13, 5.461], [4.512, 8.522, 8.906], [0.859, 4.606, 8.378], [10.256, 1.661, 10.369], [0.966, 1.829, 11.444], [1.22, 8.806, 6.572], [0.815, 5.706, 11.106], [5.5, 3.305, 12.356], [9.922, 4.499, 5.835], [8.8, 5.603, 5.44], [1.813, 5.718, 7.683], [5.887, 7.891, 8.388], [9.505, 7.174, 13.041], [8.501, 2.232, 12.19], [6.498, 9.672, 11.932], [4.932, 5.23, 7.839], [3.539, 5.602, 5.617], [1.852, 9.208, 10.898], [0.952, 0.51, 12.421], [0.9, 5.006, 5.319], [4.766, 9.61, 10.067], [1.808, 8.168, 9.626], [7.877, 8.142, 10.057], [0.114, 8.325, 12.799], [4.967, 3.49, 5.924], [1.839, 7.519, 5.829], [2.673, 6.149, 14.55], [8.409, 1.913, 5.801], [7.998, 6.759, 7.676], [3.024, 1.074, 8.163], [6.251, 5.336, 22.259], [7.362, 3.586, 21.969], [5.596, 0.13, 19.51], [10.084, 0.084, 21.771], [5.916, 2.088, 15.396], [7.693, 1.837, 23.783], [0.609, 5.164, 20.019], [4.884, 1.833, 23.735], [10.083, 3.579, 21.767], [3.586, 0.083, 23.358], [0.815, 1.47, 15.148], [2.114, 0.082, 21.966], [7.364, 0.088, 21.969], [4.903, 7.228, 19.6], [0.999, 1.833, 22.248], [5.765, 5.274, 19.83], [1.001, 8.833, 22.251], [2.442, 8.834, 23.78], [2.442, 1.836, 23.774], [8.838, 3.583, 23.356], [1.001, 5.332, 22.249], [7.077, 1.855, 17.156], [1.747, 9.305, 19.62], [0.83, 6.833, 18.021], [6.252, 8.837, 22.257], [6.831, 5.137, 16.099], [9.773, 6.848, 19.382], [5.955, 7.116, 17.904], [4.835, 0.086, 21.775], [8.973, 9.794, 17.679], [9.714, 3.625, 19.643], [8.838, 0.086, 23.358], [7.695, 5.334, 23.785], [3.897, 2.374, 16.441], [10.136, 1.834, 23.727], [4.885, 5.335, 23.733], [2.113, 7.083, 21.967], [6.248, 1.836, 22.258], [8.608, 3.105, 14.937], [2.483, 1.118, 17.34], [3.587, 7.082, 23.359], [3.584, 3.583, 23.358], [2.201, 8.298, 17.951], [10.081, 7.082, 21.767], [4.885, 8.833, 23.73], [0.725, 9.512, 16.974], [2.442, 5.333, 23.779], [0.639, 1.956, 20.045], [6.217, 1.943, 20.203], [8.841, 7.084, 23.359], [7.695, 8.84, 23.784], [9.064, 1.22, 16.808], [4.802, 3.364, 19.696], [7.551, 0.406, 18.647], [4.834, 7.084, 21.774], [10.136, 5.331, 23.724], [4.834, 3.584, 21.775], [2.114, 3.585, 21.962], [10.137, 8.829, 23.727], [3.222, 6.597, 18.693], [9.406, 8.774, 19.295], [6.154, 8.79, 20.189], [5.349, 3.099, 17.758], [9.22, 3.768, 13.219], [8.026, 3.365, 18.203], [7.363, 7.087, 21.974], [7.234, 5.362, 18.038], [10.21, 2.782, 16.065], [8.535, 5.248, 19.87], [7.506, 9.13, 16.581], [0.678, 3.111, 12.421], [2.967, 3.882, 19.428], [2.04, 0.769, 19.279], [3.349, 8.629, 16.135], [3.754, 7.675, 14.16], [3.709, 0.794, 15.082], [4.911, 1.906, 13.626], [8.967, 6.593, 14.455], [5.542, 8.834, 16.828], [5.436, 0.428, 17.425], [7.513, 4.921, 12.76], [3.489, 3.18, 14.282], [5.558, 5.243, 10.603], [4.225, 9.003, 18.614], [1.922, 4.959, 18.205], [8.129, 7.824, 12.5], [2.064, 4.441, 13.748], [5.661, 7.781, 15.032], [3.854, 1.357, 19.688], [0.313, 4.238, 14.646], [1.944, 10.441, 15.523], [0.183, 3.728, 17.844], [10.056, 5.818, 12.214], [2.678, 3.934, 16.662], [6.954, 6.245, 14.519], [8.663, 6.606, 17.762]]}, "structure_after_r2SCAN": {"cell_angstrom": [10.5, 10.5, 29.0], "elements": "Si O Si Si Si O O O O Si O O Si O O O O O Si O O Si O O Si Si O Si O Si O O O O Si O O Si O Si O O O Si Si O Si Si Si O Si O O O Si O O O O O O O O Si O O O O O Si O O Hf O Hf O O O O O O Hf O O O Hf Hf O Hf O O Hf Hf Hf O O Hf O Hf O O Hf Hf Hf O Hf O O O Hf O O Hf Hf Hf O O O O O O Hf O O Hf O O O O O O O O O O Hf O O Hf Hf O O O O Zr O Zr O Zr O Zr O O O O O Zr O Sn O O O Zr O O O Sn O", "tags": "000010011100010000011100110110011101101110000110110000111001101111001000221212122212212122222111211121122122221122122121122111222221111112111111111111111111111111111111", "positions_angstrom": [[8.664, 9.329, 6.209], [10.185, 8.838, 6.148], [7.684, 6.596, 6.062], [7.259, 2.282, 8.488], [7.826, 9.02, 11.42], [2.057, 10.131, 6.13], [5.978, 1.662, 7.694], [5.365, 5.889, 13.19], [4.312, 0.515, 12.216], [2.818, 2.398, 9.07], [9.453, 3.037, 5.215], [3.985, 9.291, 7.605], [4.941, 5.082, 6.235], [8.907, 10.202, 11.354], [10.035, 4.465, 7.464], [1.264, 8.725, 8.194], [8.048, 9.364, 7.729], [1.68, 3.224, 8.261], [7.469, 8.053, 8.528], [4.294, 8.304, 12.215], [3.31, 7.569, 9.417], [1.328, 9.483, 12.346], [6.226, 5.941, 5.719], [8.746, 0.332, 5.598], [5.323, 4.409, 9.188], [5.984, 4.858, 12.06], [8.416, 2.32, 7.372], [8.79, 1.267, 10.915], [4.158, 3.284, 9.335], [5.539, 1.998, 6.148], [4.389, 0.881, 5.878], [2.127, 5.489, 11.896], [0.785, 7.123, 10.193], [7.678, 1.386, 9.755], [3.386, 0.126, 6.919], [2.306, 2.037, 10.575], [0.417, 4.695, 9.924], [2.026, 5.938, 6.082], [2.294, 9.224, 13.64], [4.892, 9.664, 11.612], [6.798, 3.745, 8.978], [6.88, 1.986, 5.226], [7.811, 8.13, 5.461], [4.512, 8.522, 8.906], [0.859, 4.606, 8.378], [10.261, 1.645, 10.356], [0.957, 1.875, 11.434], [1.22, 8.806, 6.572], [0.799, 5.771, 11.055], [5.666, 3.303, 12.132], [9.922, 4.499, 5.835], [8.8, 5.603, 5.44], [1.813, 5.718, 7.683], [5.887, 7.891, 8.388], [9.577, 7.24, 12.993], [8.494, 2.242, 12.164], [6.488, 9.705, 11.936], [4.932, 5.23, 7.839], [3.539, 5.602, 5.617], [1.856, 9.296, 10.823], [0.979, 0.568, 12.445], [0.9, 5.006, 5.319], [4.812, 9.649, 10.006], [1.819, 8.197, 9.612], [7.868, 8.159, 10.06], [0.151, 8.401, 12.721], [4.967, 3.49, 5.924], [1.839, 7.519, 5.829], [2.73, 6.164, 14.568], [8.409, 1.913, 5.801], [7.998, 6.759, 7.676], [3.024, 1.074, 8.163], [6.779, 5.548, 21.953], [7.891, 3.798, 21.662], [6.117, 0.338, 19.185], [10.612, 0.295, 21.465], [6.04, 2.251, 15.107], [8.221, 2.048, 23.476], [1.145, 5.361, 19.753], [5.412, 2.045, 23.428], [10.611, 3.79, 21.46], [4.115, 0.295, 23.051], [1.214, 1.786, 15.123], [2.643, 0.294, 21.659], [7.892, 0.3, 21.663], [5.363, 7.452, 19.292], [1.527, 2.045, 21.942], [6.344, 5.508, 19.506], [1.529, 9.045, 21.944], [2.971, 9.046, 23.474], [2.97, 2.047, 23.467], [9.367, 3.795, 23.049], [1.529, 5.544, 21.942], [7.554, 2.033, 16.659], [2.118, 9.322, 19.486], [1.282, 6.955, 17.755], [6.78, 9.049, 21.951], [7.132, 5.281, 15.89], [10.276, 7.077, 19.131], [6.4, 7.346, 17.6], [5.363, 0.298, 21.468], [9.321, 9.768, 17.344], [10.298, 3.83, 19.368], [9.366, 0.297, 23.051], [8.223, 5.546, 23.478], [4.392, 2.134, 16.495], [10.665, 2.046, 23.421], [5.413, 5.546, 23.427], [2.641, 7.295, 21.66], [6.777, 2.048, 21.952], [8.68, 2.945, 14.942], [2.79, 0.799, 17.247], [4.115, 7.294, 23.052], [4.113, 3.795, 23.051], [2.562, 8.479, 17.686], [10.61, 7.294, 21.461], [5.413, 9.045, 23.424], [0.925, 9.477, 16.636], [2.97, 5.545, 23.473], [1.225, 2.142, 19.771], [6.735, 2.133, 19.93], [9.369, 7.295, 23.052], [8.223, 9.051, 23.478], [9.552, 1.187, 16.603], [5.382, 3.603, 19.39], [7.907, 0.524, 18.253], [5.362, 7.295, 21.468], [10.665, 5.543, 23.417], [5.362, 3.795, 21.469], [2.642, 3.797, 21.656], [10.665, 9.04, 23.42], [3.718, 6.841, 18.273], [9.841, 8.986, 19.071], [6.627, 8.99, 19.883], [6.024, 3.182, 17.53], [9.196, 3.753, 13.215], [8.723, 3.547, 17.652], [7.891, 7.299, 21.668], [7.747, 5.629, 17.738], [10.439, 2.938, 16.062], [9.074, 5.412, 19.478], [7.769, 9.335, 16.15], [0.593, 3.174, 12.36], [3.607, 4.336, 19.307], [2.559, 0.791, 19.216], [3.625, 8.736, 15.896], [3.838, 7.663, 14.038], [3.923, 0.858, 14.954], [4.891, 1.995, 13.409], [9.085, 6.662, 14.402], [5.863, 9.021, 16.505], [5.785, 0.599, 17.08], [7.569, 4.976, 12.668], [3.429, 3.191, 13.789], [5.56, 5.327, 10.536], [4.635, 9.234, 18.386], [2.522, 5.118, 17.943], [8.151, 7.856, 12.5], [2.049, 4.531, 13.673], [5.814, 7.898, 14.759], [4.359, 1.662, 19.211], [0.291, 4.363, 14.573], [2.09, 10.578, 15.308], [0.808, 3.894, 17.632], [10.055, 5.883, 12.148], [3.327, 3.812, 16.618], [7.064, 6.372, 14.304], [9.068, 7.019, 17.508]]}, "run_times": ["melt and quench of 2 cells with the learned potential PET-MAD, 64 runs (168 atoms): 4,384 to 7,392 s each on 4 vCPUs (AMD EPYC).", "r²SCAN relaxation, 128 runs (168 atoms): 112 to 1,447 s each on 16 vCPUs (AMD EPYC, Intel Xeon).", "HSE06 single point, 4 runs (168 atoms): 461 to 690 s each on 16 vCPUs (AMD EPYC, Intel Xeon)."]}